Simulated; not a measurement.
{"property": "adsorption energy", "adsorbate": "RuO4", "adsorbate_name": "ruthenium tetroxide", "adsorbate_formula": "O4Ru", "surface": "bare rutile SnO₂(110)", "series": ["Adsorption of compounds of Ru on bare rutile SnO₂(110), changing the ligands", "Adsorption of RuO4 on bare oxides, changing the oxide", "Adsorption of RuO4 on the bare (110) faces of rutile oxides, changing the metal", "Adsorption of RuO4 on rutile SnO₂(110), changing how the surface is ended"], "definition": "The energy of the slab with one adsorbate, less those of the relaxed clean slab and the free adsorbate, so that a negative one means binding. It has no zero-point, thermal or spin–orbit term.", "method": "Plane-wave PAW DFT, with a dipole correction and Gaussian smearing of 0.01 eV, extrapolated to none. r²SCAN+rVV10 relaxed the slabs at a cutoff of 570 eV with the Γ point. rev-vdW-DF2, RPBE-D3, HSE06-D3 and ωB97M-V are self-consistent single points on those structures, at 510 eV (570 for ωB97M-V). D3 is the dftd3 library's, with zero damping for RPBE and Becke–Johnson damping for HSE06. The free adsorbate is in a box, at Γ. The DFT code's cutoffs are the middle of a smooth edge, and its single points have its search for lower electronic states. The slab's runs have no spin, and that with the adsorbate was tested for a magnetic state.", "slab": "The slab was cut from the bulk crystal, with 4 trilayers, of which the lowest 2 are held. Its back is bare and relaxed. Its cell has 96 O and 48 Sn, and one adsorbate on one side, which is 0.78 per nm².", "search": "The learned potential PET-MAD with D3 and another learned potential proposed poses from 208 starts and 48 further moves. DFT took a few steps in 9 trials, and went on to relax 4. The search was for the whole molecule, and didn't look for its reactions, whose products may lie much lower. Starts were put in contact, so a barrier may lie between the gas and a structure here.", "known_errors": "Against 25 measured energies of small molecules on bare MgO, TiO₂ and ZnO, r²SCAN+rVV10 passed our check. It missed them by 0.12 eV on average (20% of their mean), always binding too strongly, and changes between like cases by 0.08 eV (23%). The other methods' errors in the energies were 9% in rev-vdW-DF2, 17% in RPBE-D3, 24% in HSE06-D3 and 19% in ωB97M-V. None of those adsorbates had Ru, so this case counts as unchecked. In 76 adsorptions of molecules on silicon and, less often, its oxide and nitride, mostly weak ones, the mean differences from our values corrected to CCSD(T) were 8% (0.05 eV) for r²SCAN+rVV10, 10% for rev-vdW-DF2, 12% for ωB97M-V, 15% for RPBE-D3 and 17% for HSE06-D3. In 70 random cases, two searches that were at least as thorough as this one differed by over 0.05 eV in five (by up to 1.2 eV, or about 50%), and in a sixth only one of them found a minimum with the molecule whole. So a lower structure is missed in a few per cent or more. In 25 cases, 1.3 to 2 times the area moved the energy by 0.02 eV on average (1%), and 0.19 at most. In 27 cases on nine crystalline faces, a slab half as thick again moved it by 0.01 eV on average (1%) and 0.08 at most, but on rutile TiO₂(110) the thickness moved it by up to 0.3 eV (12%).", "notes": ["Binding on this face changes with the number of layers. On the bare slab, split water is bound about 0.1 eV (6%) more weakly than with five or six."], "adsorption_energy_eV": {"r²SCAN+rVV10": -1.39, "rev-vdW-DF2": -0.97, "RPBE-D3": -0.82, "HSE06-D3": -1.14, "ωB97M-V": -1.09}, "agreement": "The 5 functionals agree on the sign. They span 0.57 eV, or 41% of r²SCAN+rVV10's value.", "log10_of_the_desorption_rate_per_s": {"about": "Only an estimate, which takes the binding energy for the barrier. Its prefactor of 1e16 per second is assumed, and could be off by two or three powers of ten. Each 0.1 eV of error in the energy is about another, and r²SCAN+rVV10 mostly binds too strongly, so the true rate is probably higher, and may lie outside the range. A reaction may come first.", "150 °C": {"r²SCAN+rVV10": -1, "range_over_the_functionals": [-1, 6]}, "300 °C": {"r²SCAN+rVV10": 4, "range_over_the_functionals": [4, 9]}}, "in_r²SCAN+rVV10": {"geometry": {"about": "A bond here is a distance within 0.4 Å of the sum of two covalent radii, or 0.3 Å with H.", "binding": "2 of its O are each bonded to 1 Sn of the surface.", "bonds_to_the_surface": {"adsorbate O (which had bonds to 1 Ru) to surface Sn (which had bonds to 5 O)": {"ang": [2.29, 2.29], "bond_index_ICOBI": [0.26, 0.26]}}, "height_of_its_lowest_O_over_the_outermost_O_ang": 0.77, "its_most_changed_bonds_free_and_adsorbed_ang": {"Ru–O": [[1.682, 1.726], [1.682, 1.726], [1.682, 1.669], [1.682, 1.669]]}, "largest_move_in_the_slab_but_for_H_ang": {"O": 0.15}, "shortest_distance_to_its_periodic_images_ang": 9.4}, "parts_of_the_energy_eV": {"straining_the_slab": 0.17, "straining_the_adsorbate": 0.1, "joining_the_two_in_those_shapes": -1.66}, "rVV10's_term_within_the_whole_eV": -0.41, "bader_charges_e": {"net_on_the_adsorbate's_atoms": -0.16, "at_its_closest_bonds_before_and_after": {"adsorbate O (which had bonds to 1 Ru)": [-0.61, -0.76], "surface Sn (which had bonds to 5 O)": [2.53, 2.59]}}, "dipole_of_the_free_adsorbate_debye": 0.0, "shift_of_the_vacuum_level_on_adsorption_eV": -0.56, "vibrations": {"about": "Harmonic and unscaled. The slab is fixed. Modes against the surface are rough, and those under 100 cm⁻¹ aren't listed.", "free_per_cm": [987, 986, 986, 966, 363, 363, 363, 336, 336], "adsorbed_per_cm": [995, 987, 871, 855, 371, 361, 353, 323, 306, 187, 126, 107], "change_of_zero_point_energy_on_adsorption_eV": 0.02}, "other_relaxed_structures": [{"binding": "1 of its O is bonded to 1 Sn of the surface; its Ru is bonded to 1 O of the surface.", "closest_bonds": ["adsorbate O (which had bonds to 1 Ru) to surface Sn (which had bonds to 5 O), 2.16 Å", "adsorbate Ru (which had bonds to 4 O) to surface O (which had bonds to 2 Sn), 2.46 Å"], "energy_from_the_same_zero_eV": -1.2}], "structure": {"about": "In Å, from the slab's nearest atom, with z along the outward normal.", "cell_ang": [[11.709, 0.0, 0.0], [4.018, 10.997, 0.0], [0.0, 0.0, 30.0]], "adsorbate": ["Ru 1.04 1.32 3.13", "O 1.40 0.81 4.68", "O 0.09 2.69 3.21", "O 2.49 1.70 2.28", "O 0.19 0.09 2.28"], "nearest_atoms_of_the_slab": ["Sn 0.00 0.00 0.00", "Sn 2.64 1.85 0.00", "O -1.90 2.75 1.50", "O 0.71 4.57 1.50", "O 0.59 1.96 0.18", "O 2.04 -0.11 0.08", "O -0.61 -1.95 0.20", "O 4.68 1.75 0.20", "O 3.24 3.80 0.21", "O -2.04 0.11 0.21", "Sn -0.61 3.68 0.29", "O 1.90 -2.69 1.51", "O 4.51 -0.86 1.51"]}}, "orbital_levels_from_the_vacuum_eV": {"about": "A thin slab's edges differ from a thick crystal's, and may be those of either face. An empty level within 1.2 eV of the vacuum is left out.", "r²SCAN+rVV10": {"clean_slab_over_the_whole_zone": {"highest_filled": -7.83, "lowest_empty": -6.4}, "free_adsorbate": {"highest_filled": -9.23, "lowest_empty": -5.73}, "with_the_adsorbate_on_the_mesh": {"highest_filled": -7.29, "lowest_empty": -6.79, "shares_of_those_on_the_adsorbate": [0.0, 0.89]}}, "HSE06": {"clean_slab_over_the_whole_zone": {"highest_filled": -8.64, "lowest_empty": -6.22}, "free_adsorbate": {"highest_filled": -10.05, "lowest_empty": -5.56}, "with_the_adsorbate_on_the_mesh": {"highest_filled": -7.97, "lowest_empty": -6.79, "shares_of_those_on_the_adsorbate": [0.0, 0.91]}}}, "runs_below": "They are those on the slab with its adsorbate, and any that ran out of memory. The references' had like inputs, and are left out with their warnings. The first steps were stopped after six on purpose, which the DFT code can call a failure.", "run_times": ["relaxations with a learned potential, and not DFT (149 atoms): 22 s on one shared H100.", "search for poses with the learned potential PET-MAD-S 1.6.0 and D3 (149 atoms): 1,770 s on 16 vCPUs (AMD EPYC).", "r²SCAN+rVV10 first steps from several poses in the DFT code, 3 runs (149 atoms): 88 to 1,196 s each on 8 vCPUs (AMD EPYC, Intel Xeon).", "r²SCAN+rVV10 relaxation, 3 runs (149 atoms): 94 to 248 s each on 8 vCPUs (AMD EPYC, Intel Xeon).", "r²SCAN+rVV10 forces at displaced structures, for vibrations, in the DFT code (149 atoms): 2,220 s on 8 vCPUs (Intel Xeon).", "r²SCAN+rVV10 single point, 2 runs (149 atoms): 326 to 1,190 s each on 8 vCPUs (AMD EPYC, Intel Xeon).", "rev-vdW-DF2 and RPBE single points (149 atoms): 135 s on 8 vCPUs (Intel Xeon).", "HSE06 single point (149 atoms): 1,037 s on 8 vCPUs (Intel Xeon).", "ωB97M-V single point (149 atoms): 1,879 s on 8 vCPUs (AMD EPYC)."]}